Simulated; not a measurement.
{"formula": "Ag3NbSe2S2", "space_group": "Cmm2", "property": "point defect", "of": {"defect": "N on S's site"}, "method": {"name": "DD-RSH-CAM supercell at one k-point, with the atoms held where r²SCAN+rVV10 left them after a search in PBEsol, and corrected for its size", "program": "VASP 6.6.1, with our DFT code for the band gap and the permittivities, and pydefect 0.10.1 for the correction", "known_error": "Four deep acceptors' levels were 0.4 to 1.2 eV deeper than measured."}, "notes": ["Charges from +1 to −1 were calculated, in a supercell of 48 atoms whose images lie 10.7 Å apart. There, at one mean-value k-point, away from Γ, VASP relaxed nine defect structures with PBEsol, and then, with r²SCAN+rVV10, the best at each charge that the defect held. A relaxation stops, often at its first step in the second functional, once it is predicted to gain under 4 meV more in the first or 8 meV in the second, and that gain is counted. One that runs out of steps may have up to 50 meV left. The size correction (after Kumagai and Oba) uses a static permittivity of 5.5 to 5.7 by axis.", "VASP then ran DD-RSH-CAM on three of the defect's structures and on the perfect cell, with the atoms held. Those are the states that were stable in r²SCAN or might become so, and the hybrid hasn't tested any other charge. The valence-band top is the perfect cell's highest level, moved by r²SCAN's step from its k-point to the true top, and the gap of 3.0 eV is DD-RSH-CAM's by our DFT code. DD-RSH-CAM's share of exact exchange falls from 100% at short range to 19% at long range, which is the inverse of the crystal's electronic permittivity, and is half way between at 0.4 Å. Where a band edge is made of d levels whose shell isn't full, DD-RSH-CAM's gap can be far too wide: by 1 to 3 eV in the monoxides from MnO to NiO (Liu et al., 2020, J. Phys.: Condens. Matter 32, 015502). In our tests it is 0.7 eV too wide in TiO₂, whose shell is empty, and in LiCoO₂, whose cobalt has no moment, it is 6.5 eV where HSE06 gives 4.2.", "Each charge's spin was chosen at a k-point that splits degenerate levels, and in PBEsol unless another came close there, so a higher one may be the true one. Only the nearest neighbours are listed, so longer bonds may be left out.", "The remaining notes are on the crystal's structure and ground state.", "r²SCAN+rVV10 puts Cu's and Ag's filled d levels too high, so such a compound's gap is typically 0.6 to 1.1 eV too narrow, and can close."], "caution": "Some of these results are doubtful; see the notes after them.", "values": {"host_band_gap_eV": 2.98, "stable_charges": [0, -1], "further_charges_may_be_stable": true, "transition_levels": [{"charges": "0/-1", "above_valence_band_eV": 0.92, "below_conduction_band_eV": 2.06}]}, "structure": {"cell": {"a": 8.347, "b": 8.773, "c": 6.051}, "sites": [["Ag", "2a", 0, 0, 0], ["Ag", "4c", 0.25, 0.25, 0.4981], ["Nb", "2a", 0, 0, 0.4995], ["Se", "4d", 0.2452, 0, 0.7348], ["S", "4e", 0, 0.2163, 0.2748]], "relaxed_in": "r²SCAN+rVV10", "starting_structure": "a calculated one from the Open Quantum Materials Database"}, "ground_state": {"method": "r²SCAN+rVV10", "program": "our DFT code", "energy_above_hull_meV_per_atom": 60, "magnetic_order": "none"}, "notes_on_the_results": {"notes": ["A charge of +1 isn't counted, since its last carriers may belong to the host, and stay near the defect only in so small a cell. But it may be a real state of the defect.", "As the Fermi level rises through the gap, the defect's charge seems to go from +1 to 0, then −1. (+1/0) isn't settled, and came out 0.16 eV above the valence-band top and 2.82 eV below the conduction-band bottom. (0/−1) lies 0.92 eV above the valence-band top and 2.06 eV below the conduction-band bottom.", "Counting from the valence-band top, the study from r²SCAN+rVV10's energies, in HSE06's gap of 2.3 eV, has (0/−1) at 0.70 eV. That puts (0/−1) 1.59 eV below HSE06's conduction-band bottom. Not all of that study's levels are settled.", "At a charge of −1, it has 1 Nb at 1.85 Å and 3 Ag at 2.26 to 2.29 Å, where S had 1 Nb at 2.33 Å and 3 Ag at 2.51 Å, and lies 0.5 Å off the site. At a charge of 0, with one unpaired electron and 53% of the atoms' spin on one N, one Se and one Nb, it has 1 Nb at 1.87 Å and 3 Ag at 2.22 to 2.26 Å, where S had 1 Nb at 2.33 Å and 3 Ag at 2.51 Å, and lies 0.5 Å off the site. At a charge of +1, with two unpaired electrons and 59% of the atoms' spin on one N, two Se, one Nb and one S, it has 1 Nb at 1.88 Å and 3 Ag at 2.21 to 2.24 Å, where S had 1 Nb at 2.33 Å and 3 Ag at 2.51 Å, and lies 0.5 Å off the site.", "At a charge of −1, DD-RSH-CAM leaves a force of 1.6 eV/Å, net of any in the perfect cell, on an atom, so that state might gain up to some tenths of an eV by relaxing."]}, "run_times": {"this_property": ["Our DFT code, r²SCAN DFPT permittivity and Born charges with their ground state (8 atoms, 105 k-points, further k-points of its own for the field's response): 22 s on 16 vCPUs (AMD EPYC).", "Our DFT code, RPA@r²SCAN dielectric matrix at one q-point with its ground state (8 atoms, 2 k-points, 924 empty bands, 150 eV screening cutoff): 9 s on 16 vCPUs (AMD EPYC).", "Our DFT code, DD-RSH-CAM single point (8 atoms, 54 k-points): 78 s on 16 vCPUs (Intel Xeon).", "Our DFT code, DD-RSH-CAM's screened stand-in single point with band energies (8 atoms, 54 k-points, bands at 4 k-points): 62 s on 16 vCPUs (AMD EPYC).", "Our DFT code, r²SCAN single point, 2 runs (8 atoms): 8 s (48 k-points) and 15 s (180 k-points) on 4 vCPUs (AMD EPYC).", "Our DFT code, r²SCAN single point with band energies, 3 runs (8 atoms, 48 k-points): from 15 s (bands at 7 k-points) to 20 s (bands at 70 k-points) on 4 vCPUs (AMD EPYC), summing to 52 s.", "Our DFT code, HSE06 single point with band energies (8 atoms, 54 k-points, bands at 4 k-points): 70 s on 16 vCPUs (AMD EPYC).", "Our DFT code, r²SCAN single point with band energies (8 atoms, 108 k-points, bands at 4 k-points): 11 s on 4 vCPUs (AMD EPYC).", "Our DFT code, r²SCAN DFPT Γ-point phonons, permittivity and Born charges with their ground state (8 atoms, 105 k-points, further k-points of its own for the field's response): 35 s on 16 vCPUs (AMD EPYC).", "pydefect, finite-size charge corrections, 15 runs: 2 to 3 s each on 4 vCPUs, summing to 31 s.", "Its runs, timed or not, include those on the perfect crystal, and the semilocal search for the defect's structures."]}}